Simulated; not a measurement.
{"formula": "AgNi3O2F6", "space_group": "P-3m1", "property": "band gap", "method": {"name": "HSE06, without phonons or spin–orbit coupling", "program": "dft", "known_error": "In our tests on 44 magnetic insulators of 3d metals, HSE06 missed the measured gap, mostly an edge of absorption, by 0.7 eV on average, and was usually too wide."}, "notes": ["Those differ slightly, which adds to the error of any difference between the runs, and can by itself fail a check.", "The least direct gap is taken within one spin.", "HSE06 can hold up moments and open a false gap in a compound that is really a metal, as many with one d electron or a mixed valence are.", "The remaining notes are on the crystal's structure and ground state.", "r²SCAN+U can choose the wrong magnetic order, or give one to a crystal that really has none."], "caution": "The crystal's structure or ground state is in some doubt; see the notes after the results.", "values": {"band_gap_eV": 0.5, "gap_type": "indirect", "valence_top_at": "M", "conduction_bottom_at": "L", "least_direct_gap_eV": 0.67, "least_direct_gap_at": "L", "sizes_of_the_largest_moments_within_atomic_spheres_μB": {"Ni": 1.1, "O": 0.27, "Ag": 0.13}}, "structure": {"cell": {"a": 5.772, "c": 5.188}, "sites": [["Ag", "1a", 0, 0, 0], ["Ni", "3f", 0.5, 0, 0.5], ["O", "2d", "1/3", "2/3", 0.3349], ["F", "6i", 0.1727, 0.8273, 0.7122]], "relaxed_in": "r²SCAN+U (U = 2.4 eV on Ni)", "starting_structure": "a calculated one, made by putting other elements into a structure from the Materials Project or the Crystallography Open Database and relaxing it with the learned potential PET-OMat"}, "ground_state": {"method": "r²SCAN+U", "program": "dft", "energy_above_hull_meV_per_atom": 218, "band_gap_eV": 0.0, "magnetic_order": "ferrimagnetic"}, "notes_on_the_results": {"notes": ["Both edges belong to the majority spin.", "The structure was relaxed as a metal's, since r²SCAN+U leaves it no gap.", "The remaining notes are on the crystal's structure and ground state.", "The crystal comes out as a metal with its U, which suits insulators: a U favours moments, and an order of charges or orbitals that would open a gap can be missed."]}, "run_times": {"this_property": ["HSE06 single point with band energies, 2 runs (12 atoms, 150 k-points, spin-polarised): 55 s (bands at 7 k-points) and 1.7 min (bands at 5 k-points) on 16 vCPUs.", "PBEsol+U single point, 2 runs (12 atoms, 18 k-points, spin-polarised): 4 to 5 s each on 4 vCPUs (Intel Xeon).", "PBEsol+U search for the lowest filling of the orbitals (12 atoms, 18 k-points, spin-polarised, light settings): 4 s on 4 vCPUs (Intel Xeon 6975P-C).", "HSE06 single point with band energies (12 atoms, 150 k-points, bands at 5 k-points, spin-polarised): 2.6 min on 16 vCPUs (AMD EPYC).", "Together these used 84 vCPU-minutes."]}}